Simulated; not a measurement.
{"formula": "BaGa2TeO6", "space_group": "C2/c", "property": "infrared spectrum", "method": {"name": "r²SCAN, from the harmonic vibrations at Γ and the Born charges", "program": "dft", "known_error": "In our tests of r²SCAN on 200 measured infrared and Raman lines of 41 crystals, half of the frequencies were within 1.6% and nine in ten within 7%, soft ones worst, but no intensity was compared with a measurement."}, "notes": ["By symmetry, the optical modes are 14Ag + 16Bg, seen in Raman spectra alone; and 13Au + 14Bu, seen in infrared spectra alone.", "Only a few kinds of bond are examined in naming a mode's motion, so it may also stretch others.", "The lines are at their harmonic, transverse frequencies. Stability away from Γ wasn't calculated. Intensities are areas, averaged over directions and for a mole of the formula as it's written. A relative one has the largest as 100, and is null where symmetry forbids the line. Brackets give the direction of the field that is absorbed. Only the main shares of the kinetic energy are given.", "The values leave out spin–orbit coupling.", "The remaining notes are on the crystal's structure and ground state.", "The gap in r²SCAN is typically 20 to 30% too narrow, by our tests."], "caution": "Some of these results are doubtful; see the notes after them.", "structure": {"cell": {"a": 10.801, "b": 10.043, "c": 6.039, "beta": 107.36}, "sites": [["Ba", "4e", 0, 0.1554, 0.25], ["Ga", "8f", 0.2222, 0.0924, 0.816], ["Te", "4e", 0, 0.6346, 0.25], ["O", "8f", 0.1098, 0.3542, 0.0951], ["O", "8f", 0.1155, 0.2403, 0.6821], ["O", "8f", 0.1705, 0.0149, 0.0518]], "relaxed_in": "r²SCAN", "starting_structure": "a calculated one from the Alexandria database"}, "values": {"infrared_active_lines": 27, "strongest_line_cm-1": 331, "its_intensity_km_per_mol": 1397, "total_intensity_km_per_mol": 6869, "highest_polar_longitudinal_frequency_cm-1": 796, "lines": [{"frequency_cm-1": 32, "symmetry": "Bg", "relative_intensity": null, "raman_active": true, "kinetic_energy": "Ga 40%, Ba 31%, O 21%"}, {"frequency_cm-1": 60, "symmetry": "Ag", "relative_intensity": null, "raman_active": true, "kinetic_energy": "Ba 42%, Ga 22%, O 20%"}, {"frequency_cm-1": 63, "symmetry": "Bu (⊥ b)", "relative_intensity": 1, "raman_active": false, "kinetic_energy": "Ba 41%, Te 31%, O 22%"}, {"frequency_cm-1": 86, "symmetry": "Bg", "relative_intensity": null, "raman_active": true, "kinetic_energy": "Te 38%, O 30%, Ba 28%"}, {"frequency_cm-1": 102, "symmetry": "Bg", "relative_intensity": null, "raman_active": true, "kinetic_energy": "Ba 59%, Te 22%"}, {"frequency_cm-1": 106, "symmetry": "Ag", "relative_intensity": null, "raman_active": true, "kinetic_energy": "Ga 73%, O 23%"}, {"frequency_cm-1": 107, "symmetry": "Bg", "relative_intensity": null, "raman_active": true, "kinetic_energy": "O 51%, Ba 29%, Te 18%"}, {"frequency_cm-1": 118, "symmetry": "Au (∥ b)", "relative_intensity": 0, "raman_active": false, "kinetic_energy": "Ba 61%, Ga 22%"}, {"frequency_cm-1": 122, "symmetry": "Bu (⊥ b)", "relative_intensity": 0, "raman_active": false, "kinetic_energy": "Ga 49%, Te 18%, O 17%"}, {"frequency_cm-1": 131, "symmetry": "Bu (⊥ b)", "relative_intensity": 5, "raman_active": false, "kinetic_energy": "O 52%, Ga 23%, Ba 17%"}, {"frequency_cm-1": 136, "symmetry": "Bg", "relative_intensity": null, "raman_active": true, "kinetic_energy": "Te 42%, O 33%, Ga 21%"}, {"frequency_cm-1": 137, "symmetry": "Ag", "relative_intensity": null, "raman_active": true, "kinetic_energy": "Ga 31%, Te 31%, Ba 29%"}, {"frequency_cm-1": 159, "symmetry": "Bg", "relative_intensity": null, "raman_active": true, "kinetic_energy": "O 43%, Ba 33%, Te 16%"}, {"frequency_cm-1": 160, "symmetry": "Ag", "relative_intensity": null, "raman_active": true, "kinetic_energy": "O 50%, Ga 31%, Te 19%"}, {"frequency_cm-1": 163, "symmetry": "Bu (⊥ b)", "relative_intensity": 3, "raman_active": false, "kinetic_energy": "Ba 41%, O 25%, Te 22%"}, {"frequency_cm-1": 179, "symmetry": "Bu (⊥ b)", "relative_intensity": 6, "raman_active": false, "kinetic_energy": "O 49%, Ba 23%, Ga 18%"}, {"frequency_cm-1": 180, "symmetry": "Au (∥ b)", "relative_intensity": 4, "raman_active": false, "kinetic_energy": "Ga 45%, O 40%"}, {"frequency_cm-1": 188, "symmetry": "Ag", "relative_intensity": null, "raman_active": true, "kinetic_energy": "O 49%, Ga 30%, Ba 20%"}, {"frequency_cm-1": 210, "symmetry": "Bg", "relative_intensity": null, "raman_active": true, "kinetic_energy": "Ga 50%, O 43%"}, {"frequency_cm-1": 215, "symmetry": "Au (∥ b)", "relative_intensity": 0, "raman_active": false, "kinetic_energy": "O 47%, Ga 35%, Te 17%"}, {"frequency_cm-1": 224, "symmetry": "Bu (⊥ b)", "relative_intensity": 12, "raman_active": false, "kinetic_energy": "O 72%, Ga 22%"}, {"frequency_cm-1": 235, "symmetry": "Au (∥ b)", "relative_intensity": 22, "raman_active": false, "kinetic_energy": "Ga 47%, O 43%"}, {"frequency_cm-1": 237, "symmetry": "Bu (⊥ b)", "relative_intensity": 5, "raman_active": false, "kinetic_energy": "O 81%"}, {"frequency_cm-1": 239, "symmetry": "Ag", "relative_intensity": null, "raman_active": true, "kinetic_energy": "O 82%"}, {"frequency_cm-1": 247, "symmetry": "Bg", "relative_intensity": null, "raman_active": true, "kinetic_energy": "O 51%, Ga 30%, Te 17%"}, {"frequency_cm-1": 261, "symmetry": "Bg", "relative_intensity": null, "raman_active": true, "kinetic_energy": "O 53%, Ga 31%"}, {"frequency_cm-1": 264, "symmetry": "Au (∥ b)", "relative_intensity": 1, "raman_active": false, "kinetic_energy": "O 67%, Ga 28%"}, {"frequency_cm-1": 273, "symmetry": "Au (∥ b)", "relative_intensity": 21, "raman_active": false, "kinetic_energy": "O 66%, Te 20%"}, {"frequency_cm-1": 283, "symmetry": "Ag", "relative_intensity": null, "raman_active": true, "kinetic_energy": "O 90%"}, {"frequency_cm-1": 287, "symmetry": "Bu (⊥ b)", "relative_intensity": 5, "raman_active": false, "kinetic_energy": "Ga 45%, O 33%, Te 21%"}, {"frequency_cm-1": 295, "symmetry": "Ag", "relative_intensity": null, "raman_active": true, "kinetic_energy": "Ga 41%, O 41%, Te 17%"}, {"frequency_cm-1": 315, "symmetry": "Bg", "relative_intensity": null, "raman_active": true, "kinetic_energy": "O 71%, Ga 24%"}, {"frequency_cm-1": 320, "symmetry": "Au (∥ b)", "relative_intensity": 0, "raman_active": false, "kinetic_energy": "O 81%, Ga 18%"}, {"frequency_cm-1": 331, "symmetry": "Bu (⊥ b)", "relative_intensity": 100, "raman_active": false, "kinetic_energy": "O 81%"}, {"frequency_cm-1": 354, "symmetry": "Bg", "relative_intensity": null, "raman_active": true, "kinetic_energy": "O 53%, Ga 41%"}, {"frequency_cm-1": 361, "symmetry": "Au (∥ b)", "relative_intensity": 6, "raman_active": false, "kinetic_energy": "O 73%, Ga 27%"}, {"frequency_cm-1": 386, "symmetry": "Bg", "relative_intensity": null, "raman_active": true, "kinetic_energy": "O 83%", "motion": "stretches Te–O"}, {"frequency_cm-1": 403, "symmetry": "Au (∥ b)", "relative_intensity": 5, "raman_active": false, "kinetic_energy": "O 84%, Ga 16%"}, {"frequency_cm-1": 404, "symmetry": "Bu (⊥ b)", "relative_intensity": 45, "raman_active": false, "kinetic_energy": "O 69%, Ga 19%"}, {"frequency_cm-1": 405, "symmetry": "Ag", "relative_intensity": null, "raman_active": true, "kinetic_energy": "O 95%"}, {"frequency_cm-1": 409, "symmetry": "Ag", "relative_intensity": null, "raman_active": true, "kinetic_energy": "O 69%, Ga 30%"}, {"frequency_cm-1": 419, "symmetry": "Bu (⊥ b)", "relative_intensity": 9, "raman_active": false, "kinetic_energy": "O 89%"}, {"frequency_cm-1": 437, "symmetry": "Bg", "relative_intensity": null, "raman_active": true, "kinetic_energy": "O 86%"}, {"frequency_cm-1": 466, "symmetry": "Ag", "relative_intensity": null, "raman_active": true, "kinetic_energy": "O 97%"}, {"frequency_cm-1": 490, "symmetry": "Au (∥ b)", "relative_intensity": 0, "raman_active": false, "kinetic_energy": "O 97%"}, {"frequency_cm-1": 620, "symmetry": "Bu (⊥ b)", "relative_intensity": 98, "raman_active": false, "kinetic_energy": "O 87%", "motion": "stretches Ga–O"}, {"frequency_cm-1": 629, "symmetry": "Bg", "relative_intensity": null, "raman_active": true, "kinetic_energy": "O 87%", "motion": "stretches Ga–O"}, {"frequency_cm-1": 636, "symmetry": "Ag", "relative_intensity": null, "raman_active": true, "kinetic_energy": "O 89%", "motion": "stretches Ga–O"}, {"frequency_cm-1": 658, "symmetry": "Bg", "relative_intensity": null, "raman_active": true, "kinetic_energy": "O 93%", "motion": "stretches Ga–O and Te–O"}, {"frequency_cm-1": 658, "symmetry": "Bu (⊥ b)", "relative_intensity": 64, "raman_active": false, "kinetic_energy": "O 90%", "motion": "stretches Ga–O"}, {"frequency_cm-1": 658, "symmetry": "Au (∥ b)", "relative_intensity": 44, "raman_active": false, "kinetic_energy": "O 88%", "motion": "stretches Ga–O"}, {"frequency_cm-1": 662, "symmetry": "Ag", "relative_intensity": null, "raman_active": true, "kinetic_energy": "O 91%", "motion": "stretches Ga–O"}, {"frequency_cm-1": 727, "symmetry": "Bu (⊥ b)", "relative_intensity": 8, "raman_active": false, "kinetic_energy": "O 93%", "motion": "stretches Te–O and Ga–O"}, {"frequency_cm-1": 730, "symmetry": "Au (∥ b)", "relative_intensity": 22, "raman_active": false, "kinetic_energy": "O 95%", "motion": "stretches Ga–O"}, {"frequency_cm-1": 783, "symmetry": "Ag", "relative_intensity": null, "raman_active": true, "kinetic_energy": "O 94%", "motion": "stretches Te–O and Ga–O"}, {"frequency_cm-1": 783, "symmetry": "Bg", "relative_intensity": null, "raman_active": true, "kinetic_energy": "O 96%", "motion": "stretches Ga–O"}, {"frequency_cm-1": 786, "symmetry": "Au (∥ b)", "relative_intensity": 3, "raman_active": false, "kinetic_energy": "O 96%", "motion": "stretches Ga–O"}]}, "ground_state": {"method": "r²SCAN", "program": "dft", "energy_above_hull_meV_per_atom": 74, "magnetic_order": "none"}, "notes_on_the_results": {"notes": ["The second strongest line, at 620 cm⁻¹, is 98% as strong as the strongest, so a small error could make them change places.", "The Born charges, as means over directions and each element's atoms, are 2.65 for Ba, 3.02 for Ga, 3.84 for Te and −2.09 for O. A line's dipole needn't follow from the mean Born charges, since their principal values run from 2.89 to 5.64 for Te and from −3.42 to −0.95 for O."]}, "run_times": {"this_property": ["r²SCAN DFPT Γ-point phonons, permittivity and Born charges with their ground state (20 atoms, 36 k-points, further k-points of its own for the field's response): 30 s on 16 vCPUs (AMD EPYC)."]}}